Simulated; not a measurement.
{"formula": "C12H16CaK2N12O16", "space_group": "C2/m", "property": "point defect", "of": {"defect": "Si on N's site", "site": ["N", "8j", 0.1009, 0.2681, 0.59]}, "method": {"name": "r²SCAN+rVV10 supercell at one k-point, searched from several starting structures in PBEsol, relaxed in VASP, given its energies by single points in our DFT code, corrected for its size, and set against HSE06's band edges", "program": "VASP 6.6.1 for the supercells' structures, with our DFT code for their energies, our DFT code for the band edges and the permittivity, and pydefect 0.10.1 for the correction", "known_error": "Twenty-four acceptors' levels were 0.26 eV from measured ones on average, and mostly too deep; formation energies were 0.5 eV off for Schottky and Frenkel pairs, nearly all in halides, and a like calculation of neutral oxygen vacancies was 0.8 eV off. All those tests but the oxygen vacancies' had VASP's energies for the supercells, and not our DFT code's. The cells weren't relaxed again in our DFT code, which would usually change the energies only slightly. A capture's relaxation and emission peak are more sensitive to that."}, "notes": ["Charges from +3 to −1 were calculated, in a supercell of 118 atoms whose images lie 10.5 Å apart. There, at one mean-value k-point, away from Γ, VASP relaxed 19 defect structures with PBEsol, and then, with r²SCAN+rVV10, the best at each charge that the defect held. A relaxation stops, often at its first step in the second functional, once it is predicted to gain under 4 meV more in the first or 8 meV in the second, and that gain is counted. One that runs out of steps may have up to 50 meV left. The size correction (after Kumagai and Oba) uses a static permittivity of 4.0 to 9.0 by axis. Of three sites it is on the one that is lowest at a charge of −1, by 0.35 and 0.40 eV in PBEsol. Its other charges were started only there, and on another site its levels may differ. Of the four sites that N has, only three were calculated.", "The remaining notes are on the crystal's structure and ground state.", "The gap in r²SCAN+rVV10 is typically 20 to 30% too narrow, by our tests."], "caution": "Some of these results are doubtful; see the notes after them.", "values": {"host_band_gap_eV": 6.2, "stable_charges": [3, 1, 0, -1], "further_charges_may_be_stable": true, "transition_levels": [{"charges": "+3/+1", "above_valence_band_eV": 1.74, "below_conduction_band_eV": 4.46}, {"charges": "+1/0", "above_valence_band_eV": 3.6, "below_conduction_band_eV": 2.6}, {"charges": "0/-1", "above_valence_band_eV": 3.76, "below_conduction_band_eV": 2.44}], "formation_energy_with_fermi_level_at_valence_band_top_eV": {"+3": null, "+2": null, "+1": 5.54, "0": 9.14, "-1": 12.9}, "formation_energy_with_fermi_level_in_mid_gap_eV": 8.64, "growth_for_these_energies": {"chemical_potentials_from_elements_at_0_K_eV": {"Si": -4.66, "N": -0.01}, "in_equilibrium_with": ["elemental C", "solid C₃H₃O₃N₃ from the Materials Project", "solid NH₄CH₂O₂N from the Materials Project", "solid KC₃H₂O₃N₃·H₂O", "solid K₂C₃O₃N₃H", "solid SiO₂ from the Materials Project"]}, "unpaired_electrons": {"+3": null, "+1": 0, "0": 1, "-1": 0}, "capture_of_a_carrier": {"charge_before": -1, "captures": "hole", "zero_phonon_line_eV": 3.76, "relaxation_energy_eV": 0.95, "mean_phonon_energy_meV": 117, "huang_rhys_factor": null, "classical_barrier_to_nonradiative_capture_eV": 2.06, "emission_peak_if_radiative_eV": 2.8, "emission_width_at_300_K_eV": 0.79}}, "structure": {"cell": {"a": 10.487, "b": 16.267, "c": 6.841, "beta": 97.97}, "sites": [["K", "4i", 0.3602, 0, 0.2213], ["Ca", "2a", 0, 0, 0], ["C", "4g", 0, 0.3208, 0], ["C", "4h", 0, 0.3141, 0.5], ["C", "8j", 0.1024, 0.1832, 0.5909], ["C", "8j", 0.1032, 0.1901, 0.0906], ["O", "4g", 0, 0.3962, 0], ["O", "4h", 0, 0.3894, 0.5], ["O", "4i", 0.1058, 0, 0.3318], ["O", "4i", 0.1923, 0, 0.8579], ["O", "8j", 0.1997, 0.1476, 0.676], ["O", "8j", 0.1999, 0.1538, 0.1748], ["N", "4g", 0, 0.1489, 0], ["N", "4h", 0, 0.1414, 0.5], ["N", "8j", 0.1009, 0.2681, 0.59], ["N", "8j", 0.1005, 0.2751, 0.0911], ["H", "8j", 0.0753, 0.0482, 0.398], ["H", "8j", 0.1787, 0.2986, 0.6681], ["H", "8j", 0.1776, 0.306, 0.1687], ["H", "8j", 0.2018, 0.0487, 0.7766]], "relaxed_in": "r²SCAN+rVV10", "starting_structure": "a measured one from the Crystallography Open Database"}, "ground_state": {"method": "r²SCAN+rVV10", "program": "our DFT code", "energy_above_hull_meV_per_atom": 6, "magnetic_order": "none"}, "notes_on_the_results": {"notes": ["Aligned by the mean electrostatic potential, HSE06's valence-band top lies 0.70 eV below r²SCAN+rVV10's, and its conduction-band bottom 0.47 eV above r²SCAN+rVV10's, whose gap is 5.03 eV with the supercell's settings. Unless it is said below, a deep level stays put while those edges move, so its depth changes by that edge's shift.", "The formation energies and levels are from single points in our DFT code with r²SCAN+rVV10, at the same k-point, on the structures that VASP relaxed: the perfect cell's and the defect's at charges of +3, +2, +1, 0 and −1. The elements' energies are our DFT code's too, as the chemical potentials are. The structures, the spins, the orbitals that decide which states count and the relaxation that follows a capture are VASP's. So are r²SCAN's own gap and band edges above, and the energy by which the perfect crystal traps a carrier, which therefore compares only roughly with the energies here.", "The level (+3/+1) takes more than one electron at once, but a charge between may be stable, so a negative U isn't shown.", "At a charge of −1, it has 1 H at 1.47 Å and 2 C at 1.83 Å, where N had 1 H at 1.04 Å and 2 C at 1.38 Å, and lies 0.8 Å off the site, and 2 O atoms have moved 0.8 Å away from the defect's site. At a charge of 0, with one unpaired electron and 80% of the atoms' spin on three O, one Si and three C, it has 1 H at 1.45 Å and 2 C at 1.82 to 1.85 Å, where N had 1 H at 1.04 Å and 2 C at 1.38 Å, and lies 0.9 Å off the site, and one O atom has moved 0.9 Å away from the defect's site. At a charge of +1, it has 1 H at 1.46 Å, 1 O at 1.70 Å and 2 C at 1.86 Å, where N had 1 H at 1.04 Å and 2 C at 1.38 Å, and lies 0.7 Å off the site, and 2 O atoms have moved 0.7 to 1.0 Å off their sites. At a charge of +3, it has 1 O at 1.66 Å, 1 N at 1.78 Å and 2 C at 1.90 Å, where N had 1 H at 1.04 Å and 2 C at 1.38 Å (of which 1 H is now 3.49 Å away), and lies 1.6 Å off the site, and 2 H atoms have moved 1.5 Å away from the defect's site.", "By these energies the crystal can't form from H₂, N₂ and O₂ at 1000 K and 1 bar (−0.71 eV for H, −1.03 eV for N and −1.10 eV for O), so, of the growths that its competing phases allow, the one that needs the least of those gases is taken, whether or not it is the best. These energies put the crystal 4 meV per atom above its competing phases of other formulas, which is within the functional's error, so it is taken as level with them, which narrows the chemical potentials' range or fixes them.", "At a charge of −1 the defect can capture a hole from the valence-band top, which frees 3.76 eV. The atoms then move, by 7.6 amu^½ Å in mass-weighted distance, and give 0.95 eV to phonons, so the emission peaks at 2.80 eV. Of that relaxation, 0.40 eV is the correction for the cell's size, mostly for the ions' polarisation beyond it. The motion and its forces are only those within the cell. By the forces that set off that motion, the phonons' mean energy is 117 meV, and so the Huang–Rhys factor is 8.2. That makes the band 0.79 eV wide at half its height in the cold, and 0.79 eV at 300 K. The two states' parabolas cross 2.1 eV up, which is the classical barrier to capture without light. Any error in HSE06's gap passes into these energies. Stiff modes rule the phonons' mean energy, and far softer ones the atoms' motion, so that Huang–Rhys factor can't be trusted. The hole is taken from its band's edge, though by this method it first traps itself in this crystal, by 0.64 eV, which would lower the zero-phonon line by as much. In our tests in GaN, this method's emission peaks were 0.15 to 0.9 eV too low.", "Where this defect's charge is +3 or +2, an atom has left its site, or a carrier lies some way off, so the defect has no clear centre. The size correction's point charge is then put at whichever of several places, among the defect's parts, makes the correction largest. One point charge describes so extended a defect only roughly, so those energies and their levels are less sure.", "The supercell's shape and volume were held, and the strain around this Si reaches its images, so the formation energies may be too high or too low.", "The size correction reaches 2.8 eV, so the energy at a charge of +3 is less sure. The charge 0 is stable by only 0.08 eV, which is within this method's error, so it may not be stable at all. No charge more positive than +3 was calculated, though it may reach one, so a level may be missing, and the formation energy too high. Only the nearest neighbours are listed, so longer bonds may be left out. HSE06 often makes so wide a gap too narrow, by a few tenths of an eV or, in the widest, by over 2 eV, so levels may lie further from one edge or both than is given, and one just inside the true gap may be missed. The edges' error also passes into the formation energies of charged states, and of those with a shallow or localised carrier.", "At one or more charges, the potentials at the distant atoms, on which the correction for the supercell's size is aligned, disagree among themselves. So that correction is unusually uncertain there, and the values that it's likeliest to spoil aren't given.", "With two or more holes, this defect may have a lower structure than the search found, since the atoms around it can then bond or move in more ways than were tried. So the values that this is likeliest to change aren't given, and the others are for the structures that were found."]}, "run_times": {"this_property": ["Our DFT code, r²SCAN single point, 2 runs (59 atoms): 14 s (24 k-points) and 21 s (80 k-points) on 16 vCPUs (AMD EPYC).", "Our DFT code, r²SCAN single point with band energies, 3 runs (59 atoms): from 17 s (24 k-points, bands at 32 k-points) to 23 s (36 k-points, bands at 4 k-points) on 16 vCPUs, summing to 62 s.", "Our DFT code, HSE06 single point with band energies (59 atoms, 12 k-points, bands at 3 k-points): 5.1 min on 16 vCPUs (Intel Xeon).", "Our DFT code, r²SCAN DFPT Γ-point phonons, permittivity and Born charges with their ground state (59 atoms, 24 k-points, further k-points of its own for the field's response): 4.2 min on 16 vCPUs (Intel Xeon).", "pydefect, finite-size charge corrections, 23 runs: 2 to 5 s each on 4 vCPUs, summing to 66 s.", "Our DFT code, r²SCAN+rVV10 single point, 6 runs (118 atoms, 1 k-point): from 28 s to 2.5 min (spin-polarised, charged cell) on 4 vCPUs (Intel Xeon), summing to 7.9 min.", "Our DFT code, r²SCAN+rVV10 single point with band energies (59 atoms, 36 k-points, bands at 4 k-points): 53 s on 4 vCPUs (Intel Xeon).", "Its runs, timed or not, include those on the perfect crystal, and any on an element, but not those behind its hull of competing phases."]}}